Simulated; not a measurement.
{"formula": "LaYS3", "space_group": "P2_1/m", "property": "surface energy and band edges", "of": {"face": "(1 0 -1)", "termination": "S (out of LaS), with S at 0.32 Å, Y at 1.05 Å, La (out of LaS) at 1.45 Å and S at 2.02 Å beneath it as cut"}, "method": {"name": "r²SCAN on a slab, with HSE06 for the band edges that are marked so", "program": "dft", "known_error": "In our tests on ten faces, ionisation energies were on average 0.4 eV off in HSE06 and 0.8 in r²SCAN, and up to 1.1 and 1.7 too low (MgO), and seven faces' affinities 0.3 and 0.4 eV off on average, and up to 0.9 and 1.2; the surface energy is untested."}, "notes": ["The band edges are the crystal's own, and leave out the face's states in the gap.", "The cut isn't flat, but goes round some atoms.", "The cut breaks 8.9 Y–S (2.68 to 2.93 Å) and 4.4 La–S (3.10 Å) bonds per nm², for the two new faces together.", "The slab is bare and stoichiometric. A learned potential (PET-OMat) chose its cut and starting positions, from which r²SCAN relaxed it, with its middle held. A reconstruction may have been missed.", "The remaining notes are on the crystal's structure and ground state.", "The gap in r²SCAN is typically 20 to 30% too narrow, by our tests."], "caution": "Some of these results are doubtful; see the notes after them.", "structure": {"cell": {"a": 11.136, "b": 4.028, "c": 21.773, "beta": 101.27}, "sites": [["La", "2e", 0.0912, 0.25, 0.364], ["La", "2e", 0.1998, 0.25, 0.0369], ["La", "2e", 0.309, 0.25, 0.2332], ["La", "2e", 0.698, 0.25, 0.2668], ["Y", "2e", 0.03, 0.25, 0.8502], ["Y", "2e", 0.1799, 0.25, 0.5462], ["Y", "2e", 0.4469, 0.25, 0.9165], ["Y", "2e", 0.523, 0.25, 0.5876], ["S", "2e", 0.0372, 0.25, 0.2297], ["S", "2e", 0.1249, 0.25, 0.663], ["S", "2e", 0.255, 0.25, 0.8233], ["S", "2e", 0.3636, 0.25, 0.4644], ["S", "2e", 0.453, 0.25, 0.134], ["S", "2e", 0.4935, 0.25, 0.7202], ["S", "2e", 0.6438, 0.25, 0.0137], ["S", "2e", 0.6575, 0.25, 0.4016], ["S", "2e", 0.7484, 0.25, 0.6732], ["S", "2e", 0.795, 0.25, 0.8649], ["S", "2e", 0.914, 0.25, 0.5363], ["S", "2e", 0.9423, 0.25, 0.0565]], "relaxed_in": "r²SCAN", "starting_structure": "a calculated one from the Materials Project", "slab": {"atoms": 80, "thickness_A": 21.2, "surface_cell": {"a": 4.03, "b": 22.43, "gamma": 90.0}}}, "values": {"surface_energy_J_per_m2": 0.81, "ionisation_energy_eV": 6.13, "electron_affinity_eV": 5.02, "ionisation_energy_hse06_eV": 6.49, "electron_affinity_hse06_eV": 4.96, "gap_at_face_eV": 0.77, "filled_surface_states_above_valence_top_eV": 0.34, "tensile_surface_stress_averaged_over_directions_N_per_m": 0.5, "outer_atoms_move_out_from_slab_middle_A": {"S": 0.09}}, "ground_state": {"method": "r²SCAN", "program": "dft", "energy_above_hull_meV_per_atom": 0, "magnetic_order": "none"}, "notes_on_the_results": {"notes": ["The surface stress isn't converged with thickness: a thinner slab gives 0.3 N/m."]}, "run_times": {"this_property": ["The learned potential PET-OMat, first guess at the structure, which DFT may not use (40 atoms): 7 s on 4 vCPUs (AMD EPYC).", "The learned potential PET-OMat, screening and relaxations of candidate slabs, 4 runs (at most 128 atoms): from 88 s (1 face) to 12 min (14 faces) on 16 vCPUs, summing to 18 min.", "r²SCAN single point, 11 runs: from 6 s (40 atoms, 15 k-points) to 68 s (80 atoms, 14 k-points, cell with vacuum) on 16 vCPUs (AMD EPYC), summing to 6.1 min.", "r²SCAN single point, 3 runs (40 atoms, cell with vacuum): from 26 s to 32 s (both of those: 4 k-points) on 4 vCPUs (AMD EPYC), summing to 87 s.", "r²SCAN relaxation in a fixed cell, 6 runs (cell with vacuum): from 21 s (40 atoms, 4 k-points, 5 steps) to 1.8 min (80 atoms, 12 k-points, 6 steps) on 16 vCPUs (AMD EPYC), summing to 5.8 min.", "r²SCAN single point with band energies, 4 runs: from 12 s (40 atoms, 21 k-points, bands at 1 k-point) to 2.5 min (80 atoms, 10 k-points, bands at 21 k-points, cell with vacuum) on 16 vCPUs (AMD EPYC), summing to 6.2 min.", "r²SCAN single point with band energies (40 atoms, 10 k-points, bands at 1 k-point): 25 s on 4 vCPUs (AMD EPYC).", "HSE06 single point (40 atoms, 6 k-points): 30 s on 32 vCPUs (AMD EPYC).", "HSE06 single point, 3 runs (40 atoms, cell with vacuum): from 89 s to 1.7 min (both of those: 4 k-points) on 16 vCPUs (AMD EPYC), summing to 4.8 min.", "Together these used 11 vCPU-hours.", "These runs were for 3 cuts of its faces together."]}}